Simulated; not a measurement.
{"formula": "Pd2N2F3", "space_group": "C2/m", "property": "orbital make-up of the electronic states", "method": {"name": "r²SCAN+rVV10, with Löwdin's projections of the states", "program": "our DFT code", "known_error": "In our tests on 61 crystals, our DFT code and VASP agreed within 0.05 eV on a centre and 1 point on a share nine times in ten, but another choice of orbitals often changes a share by 10 to 60% of itself, and typically moves a centre by 0.1 eV, or by 0.3 for an early metal's d and 0.7 for a metal's p."}, "notes": ["Our DFT code projects the states on free atoms' orbitals, made orthogonal by Löwdin's method, and our own script averages over energy, so counts and shares are approximate.", "A shell's centre is the mean energy of the middle 80% of its filled states, over all its element's atoms, and its marks are the means around their 10% and 90% points. Its count includes its share of the bonds, so a formally empty shell has one too.", "Energies are from the valence-band top, and states are counted down to −12 eV. A shell may have gaps between its marks, so its centre is a mean and needn't be a level. Weight in a distant band can pull a mark far out, and the centre too.", "The shares of the highest filled and the lowest empty state are means over any states that are degenerate with them. Those within 0.3 eV can differ, since a flatter band nearby can outweigh that state.", "The rest of the states lies in shells that aren't named, such as most elements' outer s, or in no orbital, as between the atoms. Most metals' empty p shells aren't projected on, so their neighbours' counts and shares take in part of that weight.", "The remaining notes are on the crystal's structure and ground state.", "Without a U, the gap in r²SCAN+rVV10 of a compound with moments on an open d shell can be several times too narrow.", "r²SCAN+rVV10 can choose the wrong magnetic order, or give one to a crystal that really has none."], "caution": "Some of these results are doubtful; see the notes after them.", "structure": {"cell": {"a": 6.68, "b": 5.425, "c": 6.08, "beta": 106.27}, "sites": [["Pd", "4i", 0.2585, 0, 0.8833], ["N", "4i", 0.0663, 0, 0.5789], ["F", "2a", 0, 0, 0], ["F", "4i", 0.4612, 0, 0.2057]], "relaxed_in": "r²SCAN+rVV10", "starting_structure": "a calculated one from the Alexandria database"}, "values": {"filled_shells": {"Pd 4d": {"electrons_per_atom": 8.6, "centre_eV": -2.23, "lower_mark_eV": -6.2, "upper_mark_eV": -0.8}, "N 2p": {"electrons_per_atom": 3.2, "centre_eV": -7.96, "lower_mark_eV": -10.8, "upper_mark_eV": -4.5}, "F 2p": {"electrons_per_atom": 5.6, "centre_eV": -4.87, "lower_mark_eV": -6.5, "upper_mark_eV": -2.3}}, "shares_within_0.3_eV_of_the_valence_band_top_percent": {"Pd 4d": 64, "F 2p": 22, "N 2p": 3, "the rest": 11}, "shares_within_0.3_eV_of_the_conduction_band_bottom_percent": {"Pd 4d": 65, "F 2p": 22, "N 2p": 3, "the rest": 10}, "shares_of_the_highest_filled_state_percent": {"Pd 4d": 64, "F 2p": 23, "N 2p": 2, "the rest": 11}, "shares_of_the_lowest_empty_state_percent": {"Pd 4d": 61, "F 2p": 25, "N 2p": 4, "the rest": 10}}, "ground_state": {"method": "r²SCAN+rVV10", "program": "our DFT code", "energy_above_hull_meV_per_atom": 158, "magnetic_order": "antiferromagnetic"}, "notes_on_the_results": {"notes": ["What a shell has below the lowest energy that is counted, as in the 2s bands of N, O and F, is left out, so its count can be short. That limit may run through a band here, so the marks and centres of N 2p may depend on it.", "The remaining notes are on the crystal's structure and ground state.", "The crystal's relaxation began in space group P-1 with 7 atoms in the primitive cell, and ended within 0.03 Å of the higher symmetry of space group C2/m.", "The crystal's strongest bonds, judged by their lengths, formed layers before its relaxation, and now form a three-dimensional network."]}, "run_times": {"this_property": ["Our DFT code, r²SCAN+rVV10 single point with density of states (14 atoms, 150 k-points, 990-point k-mesh for the density of states, spin-polarised): 91 s on 16 vCPUs (AMD EPYC)."]}}